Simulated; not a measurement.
{"material": "amorphous SiO₂/largely crystalline HfO₂ with an oxide layer of 75% Nb and 25% La", "family": "dipole layers between amorphous silica and largely crystalline hafnia", "design": {"dopant": "Nb", "codopant": "La", "share": 25}, "added_cations_1e14_per_cm2": {"La": 1.81, "Nb": 5.44}, "method": "Learned potentials made this structure. NEP89 quenched the two films, and PET-MAD relaxed them, and then, with every mass set to 25 u, melted the middle of the stack at 5000 K, held it at 3200 K for 4.5 ps, cooled it to 1400 K in 9 ps and then to 100 K, and relaxed it. r²SCAN at 500 eV (PAW, Γ point, dipole correction) then relaxed it for up to 12 steps, towards 0.12 eV/Å. Atoms tagged 0 stayed where the potentials put them, and those tagged 2 moved as one body. The undoped stacks' and crystalline oxides' values were calculated beforehand in the DFT code, with the same PAW files. A threshold shift is the vacuum step of a blank, which is the same stack with a layer of HfO₂, less this stack's.", "check_against_measurements": "This method missed its check: for six elements, differences between mean shifts were 0.32 V off, where 0.25 was allowed and predicting no change gives 0.44. That supports a large change's direction, and not its size. The other quantities are unchecked. No measured shift was compared for Nb.", "limits": "There is no silicon channel, gate metal or fixed charge, and the layer was put at the interface by hand. The potentials have no explicit long-range electrostatics. PET-MAD's energies favour large dipoles more than r²SCAN's do, so it probably exaggerates differences between layers. The slab's free faces can set its gap. The melt's height is fixed by an assumed volume for each oxide, which the added thickness mostly repeats.", "note": "This is one small glass. Its step scatters from glass to glass by 0.6 to 1.2 V, depending on the layer, so only the mean of many is a prediction. A state's shares are as the DFT code divides it among the atoms, and another division would give other shares.", "zero_of_the_shifts": "The blank only adds HfO₂ to HfO₂, which should shift nothing, yet its vacuum step lies 0.26 ± 0.05 V from that of the stack with no layer, for an unknown cause. So the zero of these shifts is unsure by about that much, and those from the blank were mostly more negative than the measured ones. This layer's mean shift is negative from the blank and positive from the stack with no layer, so the calculation doesn't show which way it moves a threshold.", "threshold_shift_of_all_cells_V": {"mean": -0.256, "standard_error": 0.071, "cells": 127, "mean_from_the_stack_with_no_layer": 0.009}, "r2SCAN": {"vacuum_step_hafnia_less_silica_eV": -0.29, "slab_gap_eV": 3.286, "highest_filled_state_shares": {"O": 0.96, "Si": 0.0, "Hf": 0.04, "Nb": 0.0, "La": 0.0}, "lowest_empty_state_shares": {"O": 0.33, "Si": 0.03, "Hf": 0.0, "Nb": 0.63, "La": 0.01}, "threshold_shift_V": -0.977, "largest_force_left_eV_per_angstrom": 0.112, "dopants": {"La": {"effective_coordination_number": 6.68, "oxygen_bond_angstrom": 2.524, "share_of_its_oxygens_on_Si": 0.31, "share_of_its_oxygens_on_Hf": 0.54}, "Nb": {"effective_coordination_number": 4.93, "oxygen_bond_angstrom": 1.954, "share_of_its_oxygens_on_Si": 0.31, "share_of_its_oxygens_on_Hf": 0.46}}, "Si_O_Si_bridges": 42, "oxygens_on_one_Si": 12, "O_O_bonds": 0}, "structure_from_the_learned_potentials": {"cell_angstrom": [10.5, 10.5, 30.0], "elements": "O O Si O O O O O O Si Si O Si Si Si O O O Si O O O Si O O O Si Si O O Si O O O Si O Si O O Si O O O O O Si O Si O Si Si O O Si Si Si O O O O O Si O O O O Si Si O O O O Hf O O Hf Hf O O Hf O O O Hf O O O O O O O O O Hf O O O Hf Hf O O Hf O Hf O O Hf O Hf O Hf O O O Hf O Hf Hf O O O O O Hf Hf O Hf Hf Hf Hf O O O O O O Hf O O O O Hf O O O O Nb O O O O O O Nb Nb O Nb La O O O La O O O O Nb O Nb O", "tags": "01111011100000101111101111100001011011100010001001100011011011101101010121122121111122211211222211222111122221212111122222112112111111221122222211111111111111111111111111", "positions_angstrom": [[4.499, 5.243, 8.226], [2.044, 2.723, 9.878], [4.682, 3.65, 12.14], [1.996, 8.815, 17.03], [1.496, 6.739, 12.499], [5.368, 9.921, 8.055], [5.992, 2.76, 11.899], [9.849, 0.318, 9.998], [10.284, 5.962, 10.634], [0.792, 3.009, 8.876], [7.914, 2.068, 6.602], [8.447, 5.785, 8.735], [2.76, 0.124, 5.861], [0.438, 2.083, 6.091], [8.972, 6.648, 9.994], [2.792, 8.955, 5.448], [1.666, 6.2, 16.519], [9.447, 8.156, 9.524], [9.808, 9.331, 10.584], [7.848, 6.875, 11.184], [8.684, 9.249, 11.762], [0.823, 3.657, 5.706], [4.586, 8.486, 10.793], [6.229, 0.985, 10.073], [6.851, 8.392, 13.424], [8.363, 1.744, 11.583], [1.88, 2.814, 11.51], [3.788, 9.513, 8.249], [1.086, 4.467, 8.157], [6.609, 2.054, 5.596], [2.963, 7.455, 6.279], [4.699, 7.027, 10.145], [4.731, 3.863, 5.971], [6.414, 0.389, 12.761], [3.996, 5.635, 9.739], [4.02, 1.155, 5.443], [1.264, 5.72, 11.223], [0.298, 4.314, 15.183], [3.788, 8.572, 12.217], [8.201, 5.135, 7.278], [9.337, 1.757, 5.848], [6.716, 5.608, 6.709], [0.637, 1.774, 11.837], [8.079, 3.522, 7.306], [2.84, 0.066, 7.48], [6.01, 0.874, 8.471], [4.466, 4.511, 10.782], [5.057, 2.26, 6.129], [9.622, 5.495, 6.508], [9.798, 1.702, 10.864], [6.765, 1.424, 11.556], [3.342, 8.028, 7.756], [1.396, 0.926, 5.401], [5.08, 5.308, 6.696], [1.656, 4.676, 15.96], [0.881, 7.549, 16.926], [7.493, 1.018, 7.792], [4.802, 2.532, 14.862], [10.128, 7.894, 15.996], [1.676, 6.366, 6.296], [2.401, 5.91, 10.071], [6.296, 9.889, 14.024], [9.946, 2.922, 9.785], [4.261, 6.503, 5.898], [3.676, 9.476, 9.872], [8.936, 4.39, 17.034], [0.707, 5.04, 6.645], [7.366, 8.291, 11.859], [0.707, 1.94, 7.673], [1.966, 3.64, 17.197], [5.08, 1.998, 7.742], [6.136, 8.883, 10.985], [9.054, 4.717, 23.06], [9.005, 10.263, 20.881], [2.982, 4.209, 15.157], [3.802, 2.13, 24.165], [7.302, 2.131, 24.167], [5.566, 4.963, 20.895], [5.551, 6.079, 24.54], [2.1, 8.912, 19.265], [3.78, 10.216, 18.762], [7.378, 4.822, 19.045], [1.931, 7.463, 20.655], [9.028, 9.103, 19.187], [0.298, 8.853, 22.784], [9.055, 3.274, 24.589], [3.802, 8.852, 22.781], [2.764, 0.981, 16.302], [7.189, 10.33, 18.969], [3.806, 6.131, 22.582], [7.226, 2.374, 18.609], [7.397, 7.749, 18.701], [7.296, 8.851, 22.782], [9.047, 9.965, 23.067], [7.3, 6.132, 22.582], [9.048, 0.831, 24.54], [2.115, 2.216, 20.698], [0.238, 6.246, 20.458], [5.55, 9.969, 23.07], [7.307, 3.602, 22.774], [2.051, 3.272, 24.583], [0.295, 1.149, 20.463], [5.468, 10.211, 20.875], [5.553, 3.782, 19.113], [9.305, 1.952, 17.138], [0.303, 6.133, 22.58], [5.555, 4.719, 23.058], [5.551, 0.834, 24.546], [0.299, 7.376, 24.17], [5.329, 0.961, 16.921], [3.801, 7.377, 24.17], [3.792, 4.961, 19.054], [9.046, 8.52, 24.594], [5.681, 7.431, 20.663], [7.485, 0.921, 17.034], [2.023, 4.97, 20.926], [7.418, 6.262, 20.436], [0.301, 2.129, 24.164], [2.05, 6.077, 24.536], [3.805, 3.601, 22.772], [2.05, 0.83, 24.537], [0.298, 0.882, 22.581], [0.19, 4.853, 19.003], [7.27, 1.213, 20.476], [7.297, 7.376, 24.171], [8.84, 9.796, 17.224], [2.062, 3.695, 19.27], [2.05, 9.964, 23.065], [5.562, 8.842, 19.251], [3.816, 6.338, 20.495], [1.502, 9.345, 14.121], [0.352, 10.192, 19.007], [5.412, 8.767, 17.138], [9.141, 7.538, 20.513], [3.808, 0.882, 22.583], [2.05, 8.52, 24.593], [3.818, 1.094, 20.36], [0.381, 2.468, 18.933], [7.298, 0.882, 22.584], [0.303, 3.602, 22.77], [5.548, 8.523, 24.599], [2.054, 4.716, 23.058], [9.051, 6.079, 24.538], [5.553, 3.276, 24.585], [9.062, 5.05, 21.009], [2.14, 10.212, 20.88], [1.926, 8.561, 12.609], [5.157, 4.589, 13.378], [5.254, 3.837, 16.975], [4.785, 9.81, 14.687], [0.386, 7.606, 18.537], [8.012, 4.162, 14.164], [7.276, 2.526, 15.749], [9.16, 3.502, 18.626], [3.772, 2.783, 16.334], [3.764, 2.457, 18.7], [6.221, 4.128, 14.963], [7.673, 7.719, 16.226], [0.791, 9.106, 11.228], [9.922, 1.675, 14.663], [7.272, 10.133, 15.284], [0.353, 0.111, 16.125], [6.441, 5.809, 15.635], [1.316, 4.276, 11.898], [8.99, 2.271, 20.453], [3.806, 7.762, 19.053], [4.197, 10.1, 16.519], [5.53, 2.286, 20.569], [9.19, 3.212, 15.346], [3.329, 2.681, 12.23]]}, "structure_after_r2SCAN": {"cell_angstrom": [10.5, 10.5, 30.0], "elements": "O O Si O O O O O O Si Si O Si Si Si O O O Si O O O Si O O O Si Si O O Si O O O Si O Si O O Si O O O O O Si O Si O Si Si O O Si Si Si O O O O O Si O O O O Si Si O O O O Hf O O Hf Hf O O Hf O O O Hf O O O O O O O O O Hf O O O Hf Hf O O Hf O Hf O O Hf O Hf O Hf O O O Hf O Hf Hf O O O O O Hf Hf O Hf Hf Hf Hf O O O O O O Hf O O O O Hf O O O O Nb O O O O O O Nb Nb O Nb La O O O La O O O O Nb O Nb O", "tags": "01111011100000101111101111100001011011100010001001100011011011101101010121122121111122211211222211222111122221212111122222112112111111221122222211111111111111111111111111", "positions_angstrom": [[4.499, 5.243, 8.226], [2.046, 2.694, 9.849], [4.649, 3.604, 12.112], [2.066, 8.603, 16.788], [1.507, 6.735, 12.47], [5.368, 9.921, 8.055], [5.983, 2.751, 11.865], [9.838, 0.322, 9.956], [10.321, 5.966, 10.581], [0.792, 3.009, 8.876], [7.914, 2.068, 6.602], [8.447, 5.785, 8.735], [2.76, 0.124, 5.861], [0.438, 2.083, 6.091], [9.007, 6.65, 9.964], [2.792, 8.955, 5.448], [1.666, 5.998, 16.206], [9.454, 8.158, 9.473], [9.828, 9.33, 10.536], [7.883, 6.845, 11.144], [8.703, 9.229, 11.714], [0.823, 3.657, 5.706], [4.635, 8.452, 10.744], [6.206, 0.982, 10.055], [6.801, 8.31, 13.292], [8.344, 1.726, 11.548], [1.874, 2.79, 11.48], [3.788, 9.513, 8.249], [1.086, 4.467, 8.157], [6.609, 2.054, 5.596], [2.963, 7.455, 6.279], [4.752, 6.991, 10.107], [4.731, 3.863, 5.971], [6.368, 0.329, 12.664], [3.999, 5.62, 9.734], [4.02, 1.155, 5.443], [1.285, 5.725, 11.194], [0.28, 4.071, 14.941], [3.859, 8.499, 12.171], [8.201, 5.135, 7.278], [9.337, 1.757, 5.848], [6.716, 5.608, 6.709], [0.617, 1.774, 11.802], [8.079, 3.522, 7.306], [2.84, 0.066, 7.48], [6.01, 0.874, 8.471], [4.418, 4.461, 10.748], [5.057, 2.26, 6.129], [9.622, 5.495, 6.508], [9.78, 1.697, 10.836], [6.749, 1.413, 11.529], [3.342, 8.028, 7.756], [1.396, 0.926, 5.401], [5.08, 5.308, 6.696], [1.646, 4.459, 15.69], [0.927, 7.36, 16.653], [7.493, 1.018, 7.792], [4.814, 2.355, 14.612], [10.182, 7.774, 15.742], [1.676, 6.366, 6.296], [2.416, 5.946, 10.042], [6.221, 9.794, 13.889], [9.939, 2.928, 9.77], [4.261, 6.503, 5.898], [3.684, 9.451, 9.865], [8.964, 4.176, 16.802], [0.707, 5.04, 6.645], [7.386, 8.268, 11.762], [0.707, 1.94, 7.673], [1.979, 3.451, 16.945], [5.08, 1.998, 7.742], [6.189, 8.87, 10.849], [9.061, 4.49, 22.796], [9.016, 10.039, 20.62], [2.948, 3.974, 14.868], [3.81, 1.903, 23.901], [7.31, 1.904, 23.903], [5.572, 4.741, 20.626], [5.559, 5.852, 24.276], [2.111, 8.671, 19.03], [3.77, 9.998, 18.52], [7.383, 4.596, 18.792], [1.94, 7.238, 20.412], [9.031, 8.881, 18.948], [0.306, 8.626, 22.52], [9.062, 3.048, 24.325], [3.809, 8.626, 22.517], [2.76, 0.807, 16.069], [7.184, 10.114, 18.736], [3.813, 5.904, 22.318], [7.191, 2.162, 18.393], [7.414, 7.53, 18.46], [7.304, 8.625, 22.518], [9.054, 9.738, 22.803], [7.307, 5.906, 22.318], [9.055, 0.604, 24.276], [2.116, 1.995, 20.457], [0.256, 6.014, 20.203], [5.557, 9.742, 22.806], [7.314, 3.376, 22.51], [2.058, 3.045, 24.319], [0.312, 0.918, 20.202], [5.47, 9.986, 20.62], [5.555, 3.557, 18.872], [9.267, 1.753, 16.945], [0.31, 5.906, 22.316], [5.562, 4.492, 22.794], [5.558, 0.607, 24.282], [0.306, 7.149, 23.906], [5.282, 0.776, 16.71], [3.808, 7.15, 23.906], [3.793, 4.743, 18.794], [9.054, 8.294, 24.33], [5.701, 7.204, 20.414], [7.44, 0.73, 16.837], [2.031, 4.743, 20.659], [7.433, 6.039, 20.171], [0.308, 1.903, 23.9], [2.057, 5.85, 24.272], [3.812, 3.374, 22.508], [2.058, 0.603, 24.273], [0.306, 0.655, 22.317], [0.206, 4.617, 18.746], [7.263, 0.999, 20.235], [7.304, 7.15, 23.907], [8.819, 9.598, 17.002], [2.079, 3.464, 19.018], [2.057, 9.737, 22.801], [5.583, 8.613, 19.015], [3.829, 6.108, 20.235], [1.561, 9.319, 14.02], [0.365, 9.957, 18.737], [5.439, 8.591, 16.899], [9.168, 7.308, 20.25], [3.815, 0.655, 22.319], [2.057, 8.293, 24.329], [3.818, 0.878, 20.123], [0.416, 2.216, 18.653], [7.305, 0.656, 22.32], [0.31, 3.375, 22.506], [5.555, 8.297, 24.335], [2.061, 4.489, 22.794], [9.058, 5.852, 24.274], [5.56, 3.05, 24.321], [9.077, 4.81, 20.729], [2.14, 9.985, 20.62], [1.984, 8.545, 12.514], [5.112, 4.572, 13.32], [5.227, 3.668, 16.732], [4.722, 9.665, 14.512], [0.434, 7.366, 18.26], [7.988, 3.945, 13.937], [7.249, 2.369, 15.584], [9.184, 3.291, 18.396], [3.767, 2.572, 16.077], [3.768, 2.235, 18.461], [6.229, 3.976, 14.828], [7.689, 7.596, 15.971], [0.819, 9.097, 11.149], [9.846, 1.434, 14.473], [7.228, 10.017, 15.114], [0.356, -0.04, 16.007], [6.53, 5.633, 15.515], [1.344, 4.269, 11.838], [9.007, 2.035, 20.176], [3.827, 7.545, 18.815], [4.146, 9.886, 16.365], [5.521, 2.066, 20.34], [9.156, 2.999, 15.123], [3.318, 2.607, 12.178]]}, "run_times": ["melt and quench of 2 cells with the learned potential PET-MAD, 64 runs (170 atoms): 2,543 to 5,488 s each on 4 vCPUs (AMD EPYC, Intel Xeon).", "r²SCAN relaxation, 128 runs (170 atoms): 110 to 845 s each on 16 vCPUs (AMD EPYC, Intel Xeon).", "HSE06 single point, 4 runs (170 atoms): 463 to 545 s each on 16 vCPUs (AMD EPYC)."]}